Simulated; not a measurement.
{"formula": "C9H11ClCu2O10", "space_group": "Cmcm", "property": "effective masses", "method": {"name": "r²SCAN+rVV10 without spin–orbit coupling or phonons, as the bare bands' conductivity masses, averaged over each edge's carriers at 300 K", "program": "The DFT code and BoltzTraP2 26.3.1"}, "notes": ["The layers lie in the ab plane.", "A carrier's mass is the harmonic mean over directions.", "The distance to the next band is the least at one k-point, among the states within 0.1 eV of the edge.", "The moments are held in their order, which a real crystal may have lost at 300 K. Another order, even of nearly the same energy, can halve or double a heavy mass.", "Values are capped at 50 mₑ. A heavier mass is only rough, and the interpolation's noise can make it far too light.", "Coordinates of k are in the reciprocal axes of the conventional cell.", "The remaining notes are on the crystal's structure and ground state.", "r²SCAN binds monovalent Cu in oxides too weakly against divalent Cu and the metal, by about 0.1 eV for each Cu atom in our test against measurement. So it makes Cu₂O unstable against CuO and Cu, though the real one is stable. r²SCAN binds monovalent Cu in halides too weakly against divalent Cu and the metal, by 0.3 to 0.5 eV for each Cu atom in our tests against measurement. So it makes the real CuCl, CuBr and CuI unstable, and halides with less Cu too stable.", "Without a U, the gap in r²SCAN+rVV10 of a compound with moments on an open d shell can be several times too narrow.", "r²SCAN+rVV10 can choose the wrong magnetic order, or give one to a crystal that really has none."], "caution": "Some of these results are doubtful; see the notes after them.", "structure": {"cell": {"a": 14.148, "b": 14.689, "c": 7.181}, "sites": [["Cu", "8g", 0.1532, 0.1103, 0.25], ["H", "4c", 0, 0.6213, 0.25], ["H", "8g", 0.1507, 0.367, 0.25], ["H", "16h", 0.0959, 0.0957, 0.578], ["H", "16h", 0.2021, 0.0743, 0.5836], ["C", "4c", 0, 0.2562, 0.25], ["C", "4c", 0, 0.3582, 0.25], ["C", "4c", 0, 0.5476, 0.25], ["C", "8g", 0.0853, 0.4054, 0.25], ["C", "8g", 0.0853, 0.5003, 0.25], ["C", "8g", 0.1741, 0.5542, 0.25], ["O", "8g", 0.08, 0.2191, 0.25], ["O", "8g", 0.1741, 0.6377, 0.25], ["O", "8g", 0.2544, 0.5083, 0.25], ["O", "16h", 0.1561, 0.1144, 0.5229], ["Cl", "4c", 0, -0.0168, 0.25]], "relaxed_in": "r²SCAN+rVV10", "starting_structure": "a measured one from the Crystallography Open Database"}, "values": {"electron_mass_mₑ": 12, "electron_masses_by_direction_mₑ": {"along c": 4.0, "along b": "over 50", "along a": "over 50"}, "electron_mass_within_layers_mₑ": "over 50", "electron_density_of_states_mass_mₑ": 12, "effective_density_of_conduction_states_at_300_K_per_cm3": 1.1e+21, "conduction_bottom_at": "zone-boundary point k = (0.5, 0.5, 0)", "distance_to_the_next_conduction_band_of_its_spin_eV": 0.0, "hole_mass_mₑ": 15, "hole_masses_by_direction_mₑ": {"along b": 13, "along a": 14, "along c": 17}, "hole_mass_within_layers_mₑ": 14, "hole_density_of_states_mass_mₑ": 10, "effective_density_of_valence_states_at_300_K_per_cm3": 8e+20, "valence_top_at": "zone-boundary point k = (0.5, 0.5, 0)", "distance_to_the_next_valence_band_of_its_spin_eV": 0.0}, "ground_state": {"method": "r²SCAN+rVV10", "program": "dft", "energy_above_hull_meV_per_atom": 138, "magnetic_order": "antiferromagnetic"}, "notes_on_the_results": {"notes": ["The conduction band comes within 0.02 eV of its bottom at the zone-boundary point k = (0.5, 0.5, 0) too.", "Electrons, whose edge lies at the zone-boundary point k = (0.5, 0.5, 0): 4.02 mₑ along c, 220 along b and 230 along a, with a harmonic mean of 11.6. Within the layers the mass runs from 220 mₑ along b to 230 along a, with a harmonic mean of 220. Their band comes within 0.02 eV of that edge at the zone-boundary point k = (0.5, 0.5, 0), where the gap counts as direct. Their density-of-states mass, with all bands and valleys, is 12.3 mₑ. At the edge's own wavevector, the next band of its spin lies 0.01 eV higher. Among the states within 0.1 eV of the edge, that vertical distance falls to zero.", "HSE06 puts the conduction bottom at Γ, so the electrons' masses may differ from these.", "HSE06 puts the valence top at Γ, so the holes' masses may differ from these.", "The gap of these bands, 1.68 eV, is well under HSE06's, 4.00, but HSE06 can overstate the gaps of such compounds, so either may be the nearer.", "The remaining notes are on the crystal's structure and ground state.", "The crystal's relaxation moved far from the starting structure."], "on_the_method": {"known_error": "We have no test on magnets or on bands as narrow as its electrons' and holes', whose masses depend strongly on the functional, and whose real carriers often hop as small polarons."}}, "run_times": {"this_property": ["r²SCAN+rVV10 single point with band energies, 4 runs (66 atoms, 54 k-points, spin-polarised): from 61 s (bands at 26 k-points) to 4.2 min (bands at 320 k-points) on 16 vCPUs (AMD EPYC), summing to 12 min.", "BoltzTraP2, band interpolation and Boltzmann transport (66 atoms, 16 bands, 154 irreducible k-points): 4 s on 4 vCPUs (AMD EPYC).", "Together these used 3.3 vCPU-hours."]}}